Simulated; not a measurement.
{"material": "K₀.₅Ag₀.₅NbO₃/Ba₀.₅Sr₀.₅TiO₃ on Ba₀.₅Sr₀.₅TiO₃(001)", "family": "junctions of perovskite oxides", "design": {"substrate": "Ba0.5Sr0.5TiO3", "face": "001", "first": "K0.5Ag0.5NbO3", "second": "Ba0.5Sr0.5TiO3"}, "junction": "K₀.₅Ag₀.₅NbO₃/Ba₀.₅Sr₀.₅TiO₃ on Ba₀.₅Sr₀.₅TiO₃(001)", "structure": "perovskite", "substrate": "Ba₀.₅Sr₀.₅TiO₃", "face": "(001)", "method": {"program": "dft", "version": "0.2.0 for most permittivities and relaxations of superlattices", "settings": "PAW at 520 eV. Each layer is relaxed in r²SCAN as a strained bulk crystal. Its band edges are those of a dielectric-dependent hybrid, which is PBE0 with its share of exact exchange set once to the inverse of the layer's electronic permittivity in r²SCAN. r²SCAN adds the shifts from a finer k-mesh and from spin–orbit coupling. The potentials at the atoms of an r²SCAN superlattice line up the two layers, whose middles are held while the interfaces relax, and the barriers are the mean of its two interfaces'."}, "check_against_measurements": {"summary": "The barrier for holes was compared with five measured junctions (Schafranek et al., 2011; Treske et al., 2015; Baniecki et al., 2017; Kim et al., 2019; Hoffmann et al., 2026), which are too few for a verdict. Two of the five are photoemission values that their authors think 0.3 and 0.4 eV too small, and two more junctions were left out since laboratories disagree. Its mean error was 0.58 eV in a value, more than the measured values' mean size of 0.34 eV, and 0.43 eV in a change between two junctions, which beats predicting no change (0.73 eV) only through one of the five. Two barriers calculated as 1.1 eV were measured as 0.16 and 0.30 eV, and one calculated as −0.54 eV as 0.15 eV. HSE06, which hadn't been chosen beforehand, did better on the same five, with 0.37 eV in a value and 0.16 eV in a change. The barrier for electrons did worse than predicting no change, with a mean error of 1.2 eV on six junctions, whose values were derived from valence offsets and gaps, or from tunnelling fits that their authors call underestimates (Kim et al., 2017 and 2019; Cho et al., 2021). Alloys and the gaps are unchecked.", "properties": {"barrier for holes": {"bar": "missed, with too few cases, an error in a change of 0.43 eV, against a bar of 0.35 and 0.73 for predicting no change, and an error in a value of 0.58 eV, against a bar of 0.17", "least_change_taken_as_resolved": "0.75 eV"}}, "failed": {"barrier for electrons": "an error in a change of 0.83 eV, against a bar of 0.13 and 0.27 for predicting no change"}}, "warnings": "An alloy is one small ordered cell, the interfaces are undoped, and the atoms don't vibrate. Whether a layer could be grown, or would relax its strain, separate or take another structure, is untested. Each bulk layer keeps a centre of inversion, so a ferroelectric is calculated unpolarised. The superlattice's free planes can polarise. In five junctions with a titanate, barring their moves in the plane changed the r²SCAN line-up by up to 0.05 eV. Relaxed in the DFT code's r²SCAN, eleven alloys' lattice constants lay from 0.1% below to 0.8% above the interpolated ones, so an alloy's strains can be out by that much. Two B cations in equal amounts are in rock-salt order, whose gap may be far from a random alloy's. The layers share an AO plane at one interface and a BO₂ plane at the other, and the barriers are the mean of the two. Those planes leave no charge even where the cations' valences differ, so any electron gas is left out.", "definitions": "The barrier for electrons is the second layer's conduction edge less the first's, and that for holes is the first's valence edge less the second's. Of the four methods, the last is the result, and the only one that the check against measurements speaks of. The substrate only sets the lattice in the plane. Strain is positive under tension, against a lattice that in an alloy is interpolated linearly between calculated ones.", "barriers_from_the_first_layer_into_the_second_eV": {"r²SCAN": {"electrons": 0.371, "holes": -0.018}, "HSE06": {"electrons": 0.543, "holes": -0.046}, "dielectric-dependent hybrid": {"electrons": 0.509, "holes": 0.022}, "that hybrid with spin–orbit coupling": {"electrons": 0.504, "holes": 0.06}}, "calculated_alignment": "between straddling and staggered, as one barrier is under 0.1 eV", "layers": [{"material": "K₀.₅Ag₀.₅NbO₃", "is_an_ordered_model_of_an_alloy": true, "strains_along_the_cell_vectors_in_the_plane_percent": [-0.3, -0.3], "principal_strains_in_the_plane_percent": [-0.3, -0.3], "strain_along_the_growth_percent": 0.53, "mean_bonds_A": {"Nb–O": 1.986}, "mean_B_O_B_angles_degrees": {"in the plane": 171.5, "across the plane": 171.5}, "electronic_permittivity_r2scan": 6.24, "share_of_exact_exchange": 0.16, "orbitals_of_the_edges_r2scan": {"valence": {"O 2p": 0.481, "Ag 4d": 0.518}, "conduction": {"Nb 4d": 1.0}}, "gap_eV": {"r²SCAN": 1.86, "HSE06": 2.778, "dielectric-dependent hybrid": 2.771, "that hybrid with spin–orbit coupling": 2.721}, "structure_before_relaxing_A": {"symbols": ["O", "O", "O", "O", "O", "O", "O", "O", "O", "O", "O", "O", "Nb", "Nb", "Nb", "Nb", "K", "Ag", "K", "Ag"], "cell": [[5.586, 0.0, 0.0], [0.0, 5.586, 0.0], [0.0, 0.0, 7.93846]], "positions": [[1.25685, 1.53615, -0.198457], [4.04985, 1.25685, 0.198457], [1.53615, 4.32915, -0.198457], [4.32915, 4.04985, 0.198457], [0.279306, 0.0, 1.984615], [2.513694, 2.793, 1.984615], [1.25685, 1.53615, 4.167688], [4.04985, 1.25685, 3.770773], [1.53615, 4.32915, 4.167688], [4.32915, 4.04985, 3.770773], [-0.279306, 0.0, 5.953845], [3.072306, 2.793, 5.953845], [0.0, 0.0, 0.0], [2.793, 2.793, 0.0], [0.0, 0.0, 3.96923], [2.793, 2.793, 3.96923], [2.793, 0.0, 1.984615], [0.0, 2.793, 1.984615], [2.793, 0.0, 5.953845], [0.0, 2.793, 5.953845]]}, "structure_after_relaxing_A": {"symbols": ["O", "O", "O", "O", "O", "O", "O", "O", "O", "O", "O", "O", "Nb", "Nb", "Nb", "Nb", "K", "Ag", "K", "Ag"], "cell": [[5.586, 0.0, 0.0], [0.0, 5.586, 0.0], [0.0, 0.0, 7.966304]], "positions": [[1.319228, 1.473753, 7.817428], [4.112151, 1.319206, 0.000834], [1.473849, 4.266794, 7.965469], [4.266772, 4.112247, 0.148875], [0.079912, 0.123909, 1.991576], [2.667763, 2.714102, 1.991576], [1.319228, 1.473753, 4.132027], [4.112151, 1.319206, 3.982317], [1.473849, 4.266794, 3.983986], [4.266772, 4.112247, 3.834277], [5.506088, -0.123909, 5.974728], [2.918237, 2.871898, 5.974728], [0.0, -0.0, 0.0], [2.793, 2.793, 0.0], [0.0, -0.0, 3.983152], [2.793, 2.793, 3.983152], [2.803413, -0.010713, 1.991576], [0.006802, 2.785984, 1.991576], [2.782587, 0.010713, 5.974728], [-0.006802, 2.800016, 5.974728]]}}, {"material": "Ba₀.₅Sr₀.₅TiO₃", "is_an_ordered_model_of_an_alloy": true, "strains_along_the_cell_vectors_in_the_plane_percent": [0.0, 0.0], "principal_strains_in_the_plane_percent": [-0.0, -0.0], "strain_along_the_growth_percent": -0.02, "mean_bonds_A": {"Ti–O": 1.975}, "mean_B_O_B_angles_degrees": {"in the plane": 178.2, "across the plane": 180.0}, "electronic_permittivity_r2scan": 5.85, "share_of_exact_exchange": 0.171, "orbitals_of_the_edges_r2scan": {"valence": {"O 2p": 0.999}, "conduction": {"Ti 3d": 0.999}}, "gap_eV": {"r²SCAN": 2.213, "HSE06": 3.275, "dielectric-dependent hybrid": 3.302, "that hybrid with spin–orbit coupling": 3.286}, "structure_before_relaxing_A": {"symbols": ["O", "O", "O", "O", "O", "O", "O", "O", "O", "O", "O", "O", "Ti", "Ti", "Ti", "Ti", "Ba", "Sr", "Ba", "Sr"], "cell": [[5.586, 0.0, 0.0], [0.0, 5.586, 0.0], [0.0, 0.0, 7.9]], "positions": [[1.25685, 1.53615, -0.197495], [4.04985, 1.25685, 0.197495], [1.53615, 4.32915, -0.197495], [4.32915, 4.04985, 0.197495], [0.279307, 0.0, 1.975], [2.513693, 2.793, 1.975], [1.25685, 1.53615, 4.147495], [4.04985, 1.25685, 3.752505], [1.53615, 4.32915, 4.147495], [4.32915, 4.04985, 3.752505], [-0.279307, 0.0, 5.925], [3.072307, 2.793, 5.925], [0.0, 0.0, 0.0], [2.793, 2.793, 0.0], [0.0, 0.0, 3.95], [2.793, 2.793, 3.95], [2.793, 0.0, 1.975], [0.0, 2.793, 1.975], [2.793, 0.0, 5.925], [0.0, 2.793, 5.925]]}, "structure_after_relaxing_A": {"symbols": ["O", "O", "O", "O", "O", "O", "O", "O", "O", "O", "O", "O", "Ti", "Ti", "Ti", "Ti", "Ba", "Sr", "Ba", "Sr"], "cell": [[5.586, 0.0, 0.0], [0.0, 5.586, 0.0], [0.0, 0.0, 7.898296]], "positions": [[1.375028, 1.418006, 7.898141], [4.211375, 1.418339, 0.000289], [1.374625, 4.167661, 7.898007], [4.210972, 4.167994, 0.000155], [0.000126, -0.000227, 1.974574], [2.79262, 2.793185, 1.974574], [1.375028, 1.418006, 3.949303], [4.211375, 1.418339, 3.948859], [1.374625, 4.167661, 3.949437], [4.210972, 4.167994, 3.948993], [5.585874, 0.000227, 5.923722], [2.79338, 2.792815, 5.923722], [-0.0, -0.0, 0.0], [2.793, 2.793, 0.0], [-0.0, -0.0, 3.949148], [2.793, 2.793, 3.949148], [2.792958, -7.7e-05, 1.974574], [1.8e-05, 2.792976, 1.974574], [2.793042, 7.7e-05, 5.923722], [-1.8e-05, 2.793024, 5.923722]]}}], "superlattice": {"thicknesses_A": {"Ba₀.₅Sr₀.₅TiO₃": 21.7, "K₀.₅Ag₀.₅NbO₃": 25.9}, "atoms_held": [1, 3, 6, 8, 11, 14, 17, 20, 23, 26, 29, 31, 34, 36, 39, 42, 45, 48, 51, 53, 56, 59, 63, 66, 70, 73, 76, 79, 82, 85, 89, 92, 95, 98, 102, 105, 108, 111, 115, 118], "structure_before_relaxing_A": {"symbols": ["O", "O", "O", "O", "O", "O", "O", "O", "O", "O", "O", "O", "O", "O", "O", "O", "O", "O", "O", "O", "O", "O", "O", "O", "O", "O", "O", "O", "O", "O", "O", "O", "O", "Ti", "Ti", "Ti", "Ti", "Ti", "Ti", "Ti", "Ti", "Ti", "Ti", "Ti", "Ba", "Ba", "Ba", "Sr", "Sr", "Sr", "Ba", "Ba", "Sr", "Sr", "Sr", "O", "O", "O", "O", "O", "O", "O", "O", "O", "O", "O", "O", "O", "O", "O", "O", "O", "O", "O", "O", "O", "O", "O", "O", "O", "O", "O", "O", "O", "O", "O", "O", "O", "O", "O", "O", "O", "O", "O", "Nb", "Nb", "Nb", "Nb", "Nb", "Nb", "Nb", "Nb", "Nb", "Nb", "Nb", "Nb", "Nb", "K", "K", "K", "Ag", "Ag", "Ag", "K", "K", "K", "K", "Ag", "Ag", "Ag"], "cell": [[5.586, 0.0, 0.0], [0.0, 5.586, 0.0], [0.0, 0.0, 47.610802]], "positions": [[1.375028, 1.418006, 47.610647], [1.375028, 1.418006, 7.898141], [1.375028, 1.418006, 15.796437], [4.211375, 1.418339, 7.898585], [4.211375, 1.418339, 15.796881], [1.374625, 4.167661, 47.610513], [1.374625, 4.167661, 7.898007], [1.374625, 4.167661, 15.796303], [4.210972, 4.167994, 7.898451], [4.210972, 4.167994, 15.796747], [0.000126, 5.585773, 1.974574], [0.000126, 5.585773, 9.87287], [0.000126, 5.585773, 17.771166], [2.79262, 2.793185, 1.974574], [2.79262, 2.793185, 9.87287], [2.79262, 2.793185, 17.771166], [1.375028, 1.418006, 3.949303], [1.375028, 1.418006, 11.847599], [1.375028, 1.418006, 19.745895], [4.211375, 1.418339, 3.948859], [4.211375, 1.418339, 11.847155], [4.211375, 1.418339, 19.745451], [1.374625, 4.167661, 3.949437], [1.374625, 4.167661, 11.847733], [1.374625, 4.167661, 19.746029], [4.210972, 4.167994, 3.948993], [4.210972, 4.167994, 11.847289], [4.210972, 4.167994, 19.745585], [5.585874, 0.000227, 5.923722], [5.585874, 0.000227, 13.822018], [2.79338, 2.792815, 5.923722], [2.79338, 2.792815, 13.822018], [2.79338, 2.792815, 21.720314], [0.0, 0.0, -0.0], [0.0, 0.0, 7.898296], [0.0, 0.0, 15.796592], [2.793, 2.793, 7.898296], [2.793, 2.793, 15.796592], [0.0, 0.0, 3.949148], [0.0, 0.0, 11.847444], [0.0, 0.0, 19.74574], [2.793, 2.793, 3.949148], [2.793, 2.793, 11.847444], [2.793, 2.793, 19.74574], [2.792958, 5.585923, 1.974574], [2.792958, 5.585923, 9.87287], [2.792958, 5.585923, 17.771166], [1.8e-05, 2.792976, 1.974574], [1.8e-05, 2.792976, 9.87287], [1.8e-05, 2.792976, 17.771166], [2.793042, 7.7e-05, 5.923722], [2.793042, 7.7e-05, 13.822018], [5.585982, 2.793024, 5.923722], [5.585982, 2.793024, 13.822018], [5.585982, 2.793024, 21.720314], [1.319228, 1.473753, 23.563014], [1.319228, 1.473753, 31.529318], [1.319228, 1.473753, 39.495622], [4.112151, 1.319206, 23.712724], [4.112151, 1.319206, 31.679028], [4.112151, 1.319206, 39.645332], [4.112151, 1.319206, 0.000834], [1.473849, 4.266794, 23.711055], [1.473849, 4.266794, 31.677359], [1.473849, 4.266794, 39.643663], [4.266772, 4.112247, 23.860765], [4.266772, 4.112247, 31.827069], [4.266772, 4.112247, 39.793373], [4.266772, 4.112247, 0.148875], [0.079912, 0.123909, 25.703466], [0.079912, 0.123909, 33.66977], [0.079912, 0.123909, 41.636074], [2.667763, 2.714102, 25.703466], [2.667763, 2.714102, 33.66977], [2.667763, 2.714102, 41.636074], [1.319228, 1.473753, 27.843917], [1.319228, 1.473753, 35.810221], [1.319228, 1.473753, 43.776525], [4.112151, 1.319206, 27.694207], [4.112151, 1.319206, 35.660511], [4.112151, 1.319206, 43.626815], [1.473849, 4.266794, 27.695876], [1.473849, 4.266794, 35.66218], [1.473849, 4.266794, 43.628484], [4.266772, 4.112247, 27.546167], [4.266772, 4.112247, 35.512471], [4.266772, 4.112247, 43.478775], [5.506088, 5.462091, 21.720314], [5.506088, 5.462091, 29.686618], [5.506088, 5.462091, 37.652922], [5.506088, 5.462091, 45.619226], [2.918237, 2.871898, 29.686618], [2.918237, 2.871898, 37.652922], [2.918237, 2.871898, 45.619226], [0.0, 0.0, 23.71189], [0.0, 0.0, 31.678194], [0.0, 0.0, 39.644498], [2.793, 2.793, 23.71189], [2.793, 2.793, 31.678194], [2.793, 2.793, 39.644498], [2.793, 2.793, 0.0], [0.0, 0.0, 27.695042], [0.0, 0.0, 35.661346], [0.0, 0.0, 43.62765], [2.793, 2.793, 27.695042], [2.793, 2.793, 35.661346], [2.793, 2.793, 43.62765], [2.803413, 5.575287, 25.703466], [2.803413, 5.575287, 33.66977], [2.803413, 5.575287, 41.636074], [0.006802, 2.785984, 25.703466], [0.006802, 2.785984, 33.66977], [0.006802, 2.785984, 41.636074], [2.782587, 0.010713, 21.720314], [2.782587, 0.010713, 29.686618], [2.782587, 0.010713, 37.652922], [2.782587, 0.010713, 45.619226], [5.579198, 2.800016, 29.686618], [5.579198, 2.800016, 37.652922], [5.579198, 2.800016, 45.619226]]}, "structure_after_relaxing_A": {"symbols": ["O", "O", "O", "O", "O", "O", "O", "O", "O", "O", "O", "O", "O", "O", "O", "O", "O", "O", "O", "O", "O", "O", "O", "O", "O", "O", "O", "O", "O", "O", "O", "O", "O", "Ti", "Ti", "Ti", "Ti", "Ti", "Ti", "Ti", "Ti", "Ti", "Ti", "Ti", "Ba", "Ba", "Ba", "Sr", "Sr", "Sr", "Ba", "Ba", "Sr", "Sr", "Sr", "O", "O", "O", "O", "O", "O", "O", "O", "O", "O", "O", "O", "O", "O", "O", "O", "O", "O", "O", "O", "O", "O", "O", "O", "O", "O", "O", "O", "O", "O", "O", "O", "O", "O", "O", "O", "O", "O", "O", "Nb", "Nb", "Nb", "Nb", "Nb", "Nb", "Nb", "Nb", "Nb", "Nb", "Nb", "Nb", "Nb", "K", "K", "K", "Ag", "Ag", "Ag", "K", "K", "K", "K", "Ag", "Ag", "Ag"], "cell": [[5.586, 0.0, 0.0], [0.0, 5.586, 0.0], [0.0, 0.0, 47.610802]], "positions": [[1.411824, 1.393414, 47.621914], [1.375028, 1.418006, 7.898141], [1.338604, 1.415225, 15.792495], [4.211375, 1.418339, 7.898585], [4.174951, 1.422274, 15.798473], [1.407675, 4.182769, 47.662267], [1.374625, 4.167661, 7.898007], [1.339386, 4.173873, 15.796962], [4.210972, 4.167994, 7.898451], [4.175622, 4.164372, 15.802222], [0.008859, 5.599876, 1.983641], [0.000126, 5.585773, 9.87287], [0.007586, 5.594715, 17.771858], [2.779547, 2.778375, 1.993256], [2.79262, 2.793185, 9.87287], [2.789109, 2.788637, 17.773834], [1.34104, 1.412132, 3.969449], [1.375028, 1.418006, 11.847599], [1.410255, 1.436261, 19.763259], [4.180261, 1.422201, 3.962404], [4.211375, 1.418339, 11.847155], [4.271897, 1.426707, 19.736569], [1.341812, 4.170346, 3.958314], [1.374625, 4.167661, 11.847733], [1.401327, 4.145248, 19.745884], [4.179499, 4.158753, 3.951766], [4.210972, 4.167994, 11.847289], [4.262485, 4.171066, 19.718503], [5.57693, -0.004626, 5.931683], [5.585874, 0.000227, 13.822018], [2.779779, 2.794771, 5.93091], [2.79338, 2.792815, 13.822018], [2.834599, 2.814466, 21.746815], [-0.076434, -0.000732, -0.01972], [0.0, 0.0, 7.898296], [0.058982, 0.001667, 15.796114], [2.793, 2.793, 7.898296], [2.855206, 2.793169, 15.795931], [0.060892, 0.006759, 3.949008], [0.0, 0.0, 11.847444], [-0.09043, -0.000141, 19.731471], [2.85735, 2.796535, 3.963978], [2.793, 2.793, 11.847444], [2.702014, 2.793901, 19.732961], [2.79103, 5.587752, 2.000232], [2.792958, 5.585923, 9.87287], [2.783139, 5.586562, 17.795741], [-0.001891, 2.794571, 2.00164], [1.8e-05, 2.792976, 9.87287], [-0.01042, 2.79338, 17.764534], [2.80281, 0.000631, 5.933782], [2.793042, 7.7e-05, 13.822018], [5.60735, 2.795888, 5.937278], [5.585982, 2.793024, 13.822018], [5.58089, 2.803394, 21.592422], [1.243223, 1.536894, 23.622062], [1.319228, 1.473753, 31.529318], [1.339245, 1.472124, 39.505433], [4.076786, 1.298621, 23.686007], [4.112151, 1.319206, 31.679028], [4.121673, 1.3079, 39.638675], [4.242002, 1.400712, 0.051281], [1.455819, 4.270159, 23.676266], [1.473849, 4.266794, 31.677359], [1.523973, 4.287481, 39.640609], [4.284587, 4.079101, 23.757615], [4.266772, 4.112247, 31.827069], [4.314183, 4.066352, 39.797721], [4.235448, 4.180746, 0.091533], [0.056786, 0.061616, 25.7105], [0.079912, 0.123909, 33.66977], [0.067109, 0.113559, 41.632339], [2.686138, 2.734963, 25.701046], [2.667763, 2.714102, 33.66977], [2.677232, 2.721362, 41.634409], [1.305902, 1.475491, 27.825498], [1.319228, 1.473753, 35.810221], [1.265348, 1.522161, 43.749358], [4.07369, 1.257815, 27.697037], [4.112151, 1.319206, 35.660511], [4.059517, 1.292708, 43.629133], [1.510988, 4.270468, 27.705505], [1.473849, 4.266794, 35.66218], [1.464589, 4.285648, 43.631279], [4.323986, 4.044162, 27.559181], [4.266772, 4.112247, 35.512471], [4.250575, 4.112984, 43.522987], [5.562517, 5.557585, 21.745629], [5.510196, 5.446029, 29.686277], [5.506088, 5.462091, 37.652922], [5.544074, 5.518279, 45.6332], [2.916315, 2.862773, 29.689688], [2.918237, 2.871898, 37.652922], [2.858492, 2.834931, 45.61199], [0.075364, 0.011482, 23.697979], [0.0, 0.0, 31.678194], [-0.097572, -0.007337, 39.685816], [2.864762, 2.780571, 23.704006], [2.793, 2.793, 31.678194], [2.691951, 2.804077, 39.599581], [2.736048, 2.797496, -0.088445], [-0.008038, 0.120147, 27.700055], [0.0, 0.0, 35.661346], [0.099344, 0.006557, 43.699949], [2.814338, 2.90393, 27.691592], [2.793, 2.793, 35.661346], [2.893726, 2.775412, 43.554094], [2.817851, 5.59195, 25.69428], [2.803413, 5.575287, 33.66977], [2.7987, 5.571433, 41.633257], [0.071972, 2.854408, 25.732305], [0.006802, 2.785984, 33.66977], [0.009092, 2.775753, 41.639806], [2.791689, 0.000626, 21.641715], [2.777052, 0.035571, 29.700212], [2.782587, 0.010713, 37.652922], [2.800429, 0.00157, 45.643639], [5.601872, 2.850274, 29.706033], [5.579198, 2.800016, 37.652922], [5.588454, 2.809685, 45.676374]]}}, "run_times": ["r²SCAN relaxation of a strained layer in the DFT code, 4 runs (20 atoms): 30 to 63 s each on 16 vCPUs (Intel Xeon).", "r²SCAN bands and permittivity of a strained layer in the DFT code, 2 runs (20 atoms): 57 to 293 s each on 16 vCPUs (AMD EPYC, Intel Xeon).", "r²SCAN, HSE06, dielectric-dependent hybrid and spin–orbit levels of a strained layer in the DFT code, 2 runs (20 atoms): 157 to 173 s each on 16 vCPUs (AMD EPYC, Intel Xeon).", "r²SCAN relaxation of the superlattice (120 atoms): 546 s on 16 vCPUs (Intel Xeon)."]}